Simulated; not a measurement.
{"formula": "Fe6Al5Ge", "space_group": "P2/m", "property": "magnetic ground state among collinear orders", "method": {"name": "r²SCAN", "program": "dft", "known_error": "On metals of V to Ni other than oxides and halides in our tests, it told rightly whether a magnet has a net moment or is an antiferromagnet in 82 of 96, made strong magnets' net moments 14% too large on average, and gave moments to 13 of 22 that have no magnetic order. Its competing phases and elements may have used any of our builds. Put on one zero, their energies agreed within 0.13 meV per atom in nine of ten, but about one magnetic run in fifty ended in another state."}, "notes": ["The moments are spins alone, and a site's is that within a sphere whose radius is about 0.4 of its atom's shortest bond.", "A label such as Fe1 counts that element's sites, in the structure's order.", "r²SCAN puts the magnetic metals Cr, Fe and Co too low in energy beside many of their compounds, so one that has been made can seem unstable, most of all where that element is among its competing phases.", "Plain r²SCAN's moments in the antiferromagnetic metals that we tested were about right where the measured ones are large, but 1 to 2 μB too high where those are about 2 μB or less. Plain r²SCAN also gives moments, small or large, to many metals that have no magnetic order."], "caution": "Some of these results are doubtful; see the notes after them.", "structure": {"cell": {"a": 4.321, "b": 5.483, "c": 6.424, "beta": 98.11}, "sites": [["Fe", "2i", 0, 0.2551, 0], ["Fe", "4o", 0.3319, 0.2509, 0.6706], ["Al", "1d", 0.5, 0, 0], ["Al", "2m", 0.1679, 0, 0.3341], ["Al", "2n", 0.1727, 0.5, 0.3408], ["Ge", "1e", 0.5, 0.5, 0]], "relaxed_in": "r²SCAN", "starting_structure": "a calculated one from the Alexandria database"}, "values": {"magnetic_order": "antiferromagnetic", "kind_of_order_is_decided_in_this_method": true, "net_moment_μB_per_formula_unit": 0.0, "site_moments_μB": {"Fe1": [2.23, -2.23], "Fe2": [2.17, -2.17]}, "list_of_orders": [{"order": "the ground state's order (spins opposed in all of the Fe1–Fe1 pairs at 2.68 Å, all of the Fe1–Fe2 pairs at 2.72 Å, all of the Fe2–Fe2 pairs at 2.75 Å and all at 2.80 Å)", "energy_meV_per_magnetic_atom": -86}, {"order": "spins opposed in all of the Fe1–Fe1 pairs at 2.68 Å, all of the Fe1–Fe2 pairs at 2.72 Å, none of the Fe2–Fe2 pairs at 2.75 Å and all at 2.80 Å", "energy_meV_per_magnetic_atom": -45}, {"order": "spins opposed in none of the Fe1–Fe1 pairs at 2.68 Å, all of the Fe1–Fe2 pairs at 2.72 Å, none of the Fe2–Fe2 pairs at 2.75 Å and all at 2.80 Å", "energy_meV_per_magnetic_atom": -13.4}, {"order": "parallel spins", "energy_meV_per_magnetic_atom": 0}]}, "ground_state": {"method": "r²SCAN", "program": "dft", "energy_above_hull_meV_per_atom": 59}, "notes_on_the_results": {"notes": ["By their coarse meshes of k-points, the list's energies can be several meV off.", "The crystal's relaxation began in space group Cmmm with 12 atoms in the primitive cell, and didn't keep that symmetry.", "Spins are opposed in all of the Fe1–Fe1 pairs at 2.68 Å and in all of the Fe1–Fe2 pairs at 2.72 Å.", "This is the lowest state found from 65 collinear starts. The list's distances and energies, per Fe, are from rougher runs with fewer k-points, on one structure close to the final one. With the two compared states relaxed and with the full k-points, this state lies 67 meV per Fe below parallel spins. The list leaves out further states."]}}